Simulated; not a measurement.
{"formula": "Mg2P2O7", "space_group": "P2_1/c", "property": "band gap under pressure", "method": {"name": "r²SCAN, from cells of slightly less and more volume with the shape and atoms relaxed, at 0 K", "program": "dft", "known_error": "In our tests of r²SCAN on nine mostly stiff crystals without moments, the gap's dE/d ln V was on average 1.0 eV from the measured one and its dE/dP 7 meV per GPa, though a soft crystal's error per GPa can be many times that."}, "notes": ["The remaining notes are on the crystal's structure and ground state.", "The gap in r²SCAN is typically 20 to 30% too narrow, by our tests."], "structure": {"cell": {"a": 6.954, "b": 8.29, "c": 9.07, "beta": 113.76}, "sites": [["Mg", "4e", 0.1967, 0.06, 0.3235], ["Mg", "4e", 0.2677, 0.0703, 0.8904], ["P", "4e", 0.0304, 0.7258, 0.9665], ["P", "4e", 0.4422, 0.732, 0.2589], ["O", "4e", 0.019, 0.0902, 0.6563], ["O", "4e", 0.0526, 0.6114, 0.3959], ["O", "4e", 0.124, 0.236, 0.4529], ["O", "4e", 0.2501, 0.6702, 0.0992], ["O", "4e", 0.3782, 0.2412, 0.2965], ["O", "4e", 0.3848, 0.6103, 0.811], ["O", "4e", 0.4774, 0.5974, 0.3816]], "relaxed_in": "r²SCAN", "starting_structure": "a calculated one from the Materials Project"}, "values": {"gap_slope_with_pressure_meV_per_GPa": 53.5, "gap_slope_with_log_volume_eV": -6.23, "least_direct_gap_slope_with_log_volume_eV": -6.02, "hydrostatic_bulk_modulus_GPa": 116}, "ground_state": {"method": "r²SCAN", "program": "dft", "energy_above_hull_meV_per_atom": 0, "band_gap_eV": 6.12, "magnetic_order": "none"}, "notes_on_the_results": {"notes": ["With 2% less and more volume (steps of 0.02 in ln V), and the shape and atoms relaxed, the pressure changes by +2.43 and −2.23 GPa, which is a bulk modulus of 116 GPa. Each 1% of volume changes a by 0.26%, b by 0.33% and c by 0.32%, and the angles too.", "The r²SCAN gap changes by +125 meV when squeezed and by −124 meV when stretched, so dE/d ln V is −6.23 eV and dE/dP is 53.5 meV per GPa.", "The least direct gap changes by +120 meV when squeezed and by −121 meV when stretched, so its dE/d ln V is −6.02 eV and its dE/dP is 51.7 meV per GPa."]}, "run_times": {"this_property": ["r²SCAN relaxation in a fixed cell, 7 runs (44 atoms, 90 k-points): from 24 s (2 steps) to 68 s (6 steps) on 16 vCPUs (AMD EPYC), summing to 5.4 min.", "r²SCAN single point with band energies, 3 runs (44 atoms, 24 k-points, bands at 39 k-points): 16 to 19 s each on 16 vCPUs (AMD EPYC), summing to 53 s.", "Together these used 1.7 vCPU-hours."]}}